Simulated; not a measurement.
{"formula": "CuMnS2", "space_group": "R3m", "property": "band gap", "method": {"name": "HSE06, without phonons or spin–orbit coupling", "program": "dft", "known_error": "In our tests HSE06 left no gap in two magnets that are measured to have one of about 1 eV or more."}, "notes": ["The calculation keeps the crystal's symmetry, so it could miss a gap that needs orbitals or charges to order, or atoms to pair.", "The remaining notes are on the crystal's structure and ground state.", "Another structure of this formula, one from OQMD in space group I-42d, lies 16 meV per atom below the crystal.", "Without a U, r²SCAN can turn an insulating sulfide or selenide with moments into a metal, as r²SCAN did GaV₄S₈ in our tests, though most such metals had no gap in HSE06 either.", "r²SCAN can give a metal moments that are too large, or that the real one lacks, and can choose the wrong order."], "caution": "The crystal's structure or ground state is in some doubt; see the notes after the results.", "structure": {"cell": {"a": 3.763, "c": 18.498}, "sites": [["Cu", "3a", 0, 0, 0], ["Mn", "3a", 0, 0, 0.4931], ["S", "3a", 0, 0, 0.3675], ["S", "3a", 0, 0, 0.875]], "relaxed_in": "r²SCAN", "starting_structure": "a calculated one from the Alexandria database"}, "values": {"band_gap_eV": 0.0}, "ground_state": {"method": "r²SCAN", "program": "dft", "energy_above_hull_meV_per_atom": 30, "band_gap_eV": 0.0, "magnetic_order": "antiferromagnetic"}, "notes_on_the_results": {"notes": ["The remaining notes are on the crystal's structure and ground state.", "In its magnetic order, a distortion strains the crystal by up to 0.4% and shifts atoms by up to 0.01 Å, which is averaged out in the structure that is given."]}, "run_times": {"this_property": ["HSE06 single point with band energies, 2 runs (8 atoms, 96 k-points, bands at 10 k-points, spin-polarised): 88 to 92 s each on 16 vCPUs (Intel Xeon).", "PBEsol+U single point, 2 runs (8 atoms, 16 k-points, spin-polarised): 6 s each on 4 vCPUs (Intel Xeon).", "PBEsol+U search for the lowest filling of the orbitals (8 atoms, 16 k-points, spin-polarised, light settings): 9 s on 4 vCPUs (Intel Xeon).", "Together these used 49 vCPU-minutes."]}}